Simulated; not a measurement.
{"formula": "SrCa6Mg5", "space_group": "Cmmm", "property": "relaxed structure and formation energy", "method": {"name": "r²SCAN", "program": "dft", "known_error": "On alloys and other crystals with few anions or none in our tests, it missed measured formation enthalpies by 0.05 eV per atom and volumes by 1.5% on average. Its competing phases and elements may have used any of our builds. Put on one zero, their energies agreed within 0.13 meV per atom in nine of ten, but about one magnetic run in fifty ended in another state."}, "notes": ["A learned potential took the relaxation's first steps, and DFT finished it. No distortion of lower symmetry was looked for, except any that an order of spins or orbitals brings, so the crystal may be unstable against one.", "The hull is built from a list of measured and predicted phases of these elements, in the same method. Most of those were relaxed by a learned potential and then loosely by DFT, which in a few left the potential's cell as it was.", "The states at the Fermi level are averaged over about 0.1 eV.", "A label such as Ca1 counts that element's sites, in the structure's order.", "The formation energy is relative to fcc Sr (ferromagnetic in r²SCAN, unlike the real metal; the moments lower that metal by about 8 meV per Sr atom), fcc Ca and hcp Mg.", "Our list of phases has no other structure of this formula, so none was compared."], "structure": {"cell": {"a": 5.681, "b": 16.933, "c": 8.453}, "sites": [["Sr", "2a", 0, 0, 0], ["Ca", "4l", 0, 0.5, 0.275], ["Ca", "8n", 0, 0.1742, 0.2658], ["Mg", "2d", 0, 0, 0.5], ["Mg", "4i", 0, 0.3364, 0], ["Mg", "4j", 0, 0.3361, 0.5]], "relaxed_in": "r²SCAN", "before_relaxation": {"source": "a calculated one from the Alexandria database", "space_group": "Cmmm", "cell": {"a": 5.56, "b": 16.648, "c": 8.751}, "sites": [["Sr", "2a", 0, 0, 0], ["Ca", "4l", 0, 0.5, 0.2786], ["Ca", "8n", 0, 0.1729, 0.2682], ["Mg", "2d", 0, 0, 0.5], ["Mg", "4i", 0, 0.3342, 0], ["Mg", "4j", 0, 0.3339, 0.5]]}}, "values": {"formation_energy_eV_per_atom": -0.027, "energy_above_hull_meV_per_atom": 56, "cohesive_energy_eV_per_atom": 1.93, "band_gap_eV": 0.0, "states_at_fermi_level_per_eV_per_atom": 0.81, "unenhanced_sommerfeld_coefficient_mJ_per_K2_per_mol_of_atoms": 1.9, "density_g_per_cm3": 1.84, "volume_Å3_per_atom": 33.89, "magnetic_order": "none", "dimensions_of_bonding": 3, "is_polar": false, "nearest_neighbours_Å": {"Ca–Mg": 3.36, "Sr–Ca": 3.67}, "neighbours": {"Sr": "8 Ca (4 at 3.67 and 4 at 3.71 Å) and 6 Mg (4 at 3.97 and 2 at 4.23 Å)", "Ca1": "6 Mg (2 at 3.36, 2 at 3.42 and 2 at 3.62 Å), 2 Sr at 3.67 Å and 5 Ca (1 at 3.80 and 4 at 4.10 Å)", "Ca2": "7 Mg at 3.38 to 3.63 Å, 1 Sr at 3.71 Å and 5 Ca (2 at 3.83, 1 at 3.96 and 2 at 4.10 Å)", "Mg1": "8 Ca (4 at 3.42 and 4 at 3.55 Å), 4 Mg at 3.97 Å and 2 Sr at 4.23 Å", "Mg2": "8 Ca (2 at 3.55, 2 at 3.62 and 4 at 3.63 Å) and 2 Sr at 3.97 Å", "Mg3": "8 Ca (2 at 3.36, 2 at 3.38 and 4 at 3.47 Å)"}, "lowest_mixture_of_other_formulas": [{"formula": "CaMg2", "space_group": "P6_3/mmc", "share_of_atoms": 0.625, "formation_energy_eV_per_atom": -0.131, "structure_is_from": "the Materials Project"}, {"formula": "Ca", "share_of_atoms": 0.25}, {"formula": "Sr2Ca", "space_group": "P-3m1", "share_of_atoms": 0.125, "formation_energy_eV_per_atom": -0.01, "structure_is_from": "our own calculations"}], "energy_above_that_mixture_meV_per_atom": 56}, "notes_on_the_results": {"notes": ["No lower state came from starting with parallel or opposed spins."]}, "run_times": {"relaxation_and_ground_state": ["The learned potential PET-MAD, first guess at the structure, which DFT may not use (12 atoms): 11 s on 4 vCPUs (Intel Xeon).", "r²SCAN single point, 2 runs (12 atoms): 9 s (96 k-points, light settings) and 21 s (24 k-points, spin-polarised) on 4 vCPUs (AMD EPYC).", "r²SCAN single point, 8 runs (12 atoms): from 6 s (216 k-points) to 16 s (96 k-points, spin-polarised, light settings) on 16 vCPUs, summing to 84 s.", "r²SCAN relaxation (12 atoms, 120 k-points, 6 steps): 9 s on 16 vCPUs (AMD EPYC).", "r²SCAN single point with band energies (12 atoms, 120 k-points, bands at 118 k-points): 9 s on 16 vCPUs (AMD EPYC).", "Together these used 30 vCPU-minutes."]}}